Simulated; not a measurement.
{"formula": "BaPt4Si12", "space_group": "Im-3", "property": "optical response and colour of a metal", "method": {"name": "r²SCAN", "program": "dft", "known_error": "In our tests on 21 metals, its reflectance near 633 nm missed the measured one by 4 percentage points in the median, but by 19 to 28 in copper, TiN and AuAl₂, and in an earlier test by 38 in VN."}, "notes": ["The spectrum is that of independent particles, without local fields or spin–orbit coupling. The free electrons' damping isn't calculated, but taken as 0.1 eV. The transitions between bands are smeared by 0.1 eV, and their lifetimes, which would smooth peaks and dips, are left out.", "A reflectance is a flat surface's at normal incidence, and the colour is that of its mirror reflection in daylight. They and ε are means over polarisations. The film is free-standing and has that mean ε, and the sunlight is AM1.5G. The sphere is far smaller than the wavelength, and a value for a range is a mean over photon energy. The dip is the lowest clear local minimum from 390 to 750 nm, and its place is only rough.", "The lowest plasmon is taken as the first energy at which ε₁ rises through zero with an ε₂ under 2, or under 5 if that zero is sharp. The strongest peak of energy loss can lie far higher. Over 8 eV ε₁ often grazes zero, so the plasmon can be many eV wide, and another zero could have counted. Its energy hasn't been tested against measurement."], "structure": {"cell": {"a": 8.432}, "sites": [["Ba", "2a", 0, 0, 0], ["Pt", "8c", 0.25, 0.25, 0.25], ["Si", "24g", 0, 0.149, 0.3597]], "relaxed_in": "r²SCAN", "starting_structure": "a guess, made by putting other elements into another crystal's structure, and relaxing or resizing it with learned potentials"}, "values": {"unscreened_plasma_energy_of_free_electrons_eV": 3.93, "lowest_plasmon_eV": 16.07, "interband_onset_eV": null, "reflectance_percent": {"450 nm": 44, "550 nm": 41, "633 nm": 48, "650 nm": 50}, "permittivity_at_633_nm": {"ε1": -2.2, "ε2": 10}, "dip_in_reflectance": {"wavelength_nm": 560, "reflectance_percent": 39}, "interband_ε2": {"0.5 eV": 125, "0.75 eV": 67, "1 eV": 47, "1.25 eV": 26, "1.5 eV": 13, "2 eV": 10, "3 eV": 14, "5 eV": 8.6}, "plasmonic_quality_−ε1/ε2_at_633_nm": 0.21, "colour_CIELAB": {"L*": 71, "a*": 2, "b*": -2, "C*": 3}, "sunlight_absorbed_by_an_opaque_piece_percent": 38, "daylight_through_a_10_nm_film_percent": 36, "absorption_of_a_small_sphere_in_water_um2_per_um3": {"400 to 700 nm": 18, "700 to 1350 nm": 5.5}, "mean_interband_ε2_from_800_to_2500_nm": 50}, "ground_state": {"method": "r²SCAN", "program": "dft", "energy_above_hull_meV_per_atom": 81, "magnetic_order": "none"}, "notes_on_the_results": {"notes": ["The mean ε₁ first rises through zero at 2.07 eV, but with an ε₂ of 10 that is too damped to count as a plasmon. The lowest zero that is sharp, or has little loss, is the plasmon at 16.07 eV.", "Up to 8 eV, the mean ε₂ of the transitions between bands has a local peak of 16 at 3.6 eV. It is already over 1 at 0.3 eV, the lowest energy that is looked at, so no onset is given. A clear window, in which it stays under 1 just above the plasmon, is looked for only where the plasmon lies under 5 eV.", "Between 0.5 and 5 eV, a small sphere of it in water absorbs with its most prominent peak at 2.00 eV, where its cross-section for each volume is 20 μm² per μm³ and ε is −1.4 + 10i. By 5 eV that cross-section has risen further, to 62. The sphere's plasmon needs ε₁ near −3.5 and a small ε₂."]}, "run_times": {"this_property": ["r²SCAN single point with independent-particle optics (17 atoms, 6×6×6 k-mesh, 181 bands, k·p interpolation between the k-points): 77 s on 4 vCPUs (AMD EPYC)."]}}